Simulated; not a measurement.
{"formula": "SrAu2O4", "space_group": "I4_1/a", "property": "point defect", "of": {"defect": "Co on Sr's site"}, "method": {"name": "HSE06 supercell at one k-point, with the atoms held where r²SCAN left them after a search in PBEsol, and corrected for its size", "program": "VASP 6.6.1, with our DFT code for the band gap and the permittivities, and pydefect 0.10.1 for the correction", "known_error": "Twelve levels of V to Ni in five semiconductors, none an oxide or halide, lay 0.2 eV too near the valence band on average and up to 0.75."}, "notes": ["Charges from +3 to −1 were calculated, in a supercell of 70 atoms whose images lie 10.2 Å apart. There, at one mean-value k-point, away from Γ, VASP relaxed 28 defect structures with PBEsol, and then, with r²SCAN, the best at each charge that the defect held. A relaxation stops, often at its first step in the second functional, once it is predicted to gain under 4 meV more in the first or 8 meV in the second, and that gain is counted. One that runs out of steps may have up to 50 meV left. The size correction (after Kumagai and Oba) uses a static permittivity of 8.9 to 10.8 by axis.", "The remaining notes are on the crystal's structure and ground state.", "In our tests on compounds of Rh, Ir, Pd, Pt or Au with oxygen or a halogen, the gap in r²SCAN was typically 30 to 50% narrower than HSE06's, which may itself be too wide.", "With spin–orbit coupling a gap in r²SCAN is usually too narrow, so it needn't be nearer the real one than the gap without."], "caution": "Some of these results are doubtful; see the notes after them.", "structure": {"origin_choice": 2, "cell": {"a": 6.213, "c": 10.188}, "sites": [["Sr", "4a", 0, 0.25, 0.125], ["Au", "8d", 0, 0, 0.5], ["O", "16f", 0.151, 0.4692, 0.3268]], "relaxed_in": "r²SCAN", "starting_structure": "a measured one from the Crystallography Open Database"}, "values": {"stable_charges": null, "transition_levels": null}, "ground_state": {"method": "r²SCAN", "program": "our DFT code", "energy_above_hull_meV_per_atom": 0, "magnetic_order": "none"}, "notes_on_the_results": {"notes": ["VASP then ran HSE06 on five of the defect's structures and on the perfect cell, with the atoms held. Those are the states that were stable in r²SCAN or might become so, with any other spin that lay lowest in PBEsol but that neither of the two could hold, and the hybrid hasn't tested any other charge. The valence-band top is the perfect cell's highest level, moved by r²SCAN's step from its k-point to the true top, and the gap of 3.3 eV is HSE06's by our DFT code. These values leave out spin–orbit coupling, which narrows the ground state's gap by 0.11 eV.", "Its levels in HSE06 aren't settled, since not every run finished soundly.", "Counting from the valence-band top, the study from r²SCAN's energies, in the same gap, has (+1/0) at 0.86 eV.", "These further numbers aren't settled. States at a charge of +3 and +2 aren't counted, since a carrier is held only weakly or loosely, and a distortion that wasn't calculated might trap it. If they are counted, then by HSE06's own states, at +3, +2, +1 and 0, (+1/0) lies 0.11 eV above the valence-band top, the uncounted state at a charge of +3 misses being stable by 0.42 eV and the uncounted state at a charge of +2 misses being stable by 0.02 eV. The energy of so spread a hole depends on the cell. At its one k-point, the perfect crystal's highest filled level lies 0.03 eV below the valence-band top, and the hole gains up to 0.13 eV by exchange with itself."]}, "run_times": {"this_property": ["Our DFT code, r²SCAN single point (14 atoms, 4×4×4 k-mesh): 8 s on 4 vCPUs (AMD EPYC).", "Our DFT code, HSE06 single point with band energies (14 atoms, 4×4×4 k-mesh, bands at 2 k-points): 44 s on 16 vCPUs (AMD EPYC).", "Our DFT code, r²SCAN single point with band energies (14 atoms, 5×5×5 k-mesh, bands at 4 k-points): 10 s on 4 vCPUs (AMD EPYC).", "Our DFT code, r²SCAN DFPT Γ-point phonons, permittivity and Born charges with their ground state (14 atoms, 75 k-points, further k-points of its own for the field's response): 20 s on 16 vCPUs (AMD EPYC).", "pydefect, finite-size charge corrections, 33 runs: 2 to 3 s each on 4 vCPUs (AMD EPYC), summing to 72 s.", "Its runs, timed or not, include those on the perfect crystal, and the semilocal search for the defect's structures."]}}